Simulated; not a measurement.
{"formula": "GaGeF5", "space_group": "Immm", "property": "band gap under pressure", "method": {"name": "r²SCAN, from cells of slightly less and more volume with the shape and atoms relaxed, at 0 K", "program": "our DFT code", "known_error": "In our tests of r²SCAN on nine mostly stiff crystals without moments, the gap's dE/d ln V was on average 1.0 eV from the measured one and its dE/dP 7 meV per GPa, though a soft crystal's error per GPa can be many times that."}, "notes": ["The remaining notes are on the crystal's structure and ground state.", "The gap of a halide in r²SCAN is typically 25 to 35% too narrow, by our tests."], "caution": "Some of these results are doubtful; see the notes after them.", "structure": {"cell": {"a": 3.815, "b": 6.523, "c": 7.962}, "sites": [["Ga", "2a", 0, 0, 0], ["Ge", "2c", 0.5, 0.5, 0], ["F", "2b", 0, 0.5, 0.5], ["F", "4g", 0, 0.2915, 0], ["F", "4i", 0, 0, 0.2342]], "relaxed_in": "r²SCAN", "starting_structure": "a calculated one from the Alexandria database"}, "values": {"gap_slope_with_pressure_meV_per_GPa": -54.4, "gap_slope_with_log_volume_eV": 4.58, "least_direct_gap_slope_with_log_volume_eV": 1.71, "hydrostatic_bulk_modulus_GPa": 84.3}, "ground_state": {"method": "r²SCAN", "program": "our DFT code", "energy_above_hull_meV_per_atom": 119, "band_gap_eV": 3.63, "magnetic_order": "none"}, "repeats": [{"of": "a calculation under pressure", "report": ["This is VASP's calculation of the response to pressure, in r²SCAN, after the crystal was relaxed again.", "Under pressure: with 2% less and more volume (steps of 0.02 in ln V), and the shape and atoms relaxed, the pressure changes by +1.76 and −1.59 GPa, which is a bulk modulus of 83.7 GPa.", "The r²SCAN gap changes by −93 meV when squeezed and by +88 meV when stretched, so dE/d ln V is 4.54 eV and dE/dP is −54.2 meV per GPa.", "The least direct gap changes by −35 meV when squeezed and by +32 meV when stretched, so its dE/d ln V is 1.68 eV and its dE/dP is −20.0 meV per GPa.", "To allow for noise, this repeat takes a kink 1.5 times as large as a first run would. It may leave a strained cell's shape less fully relaxed, and doesn't refine its search for the band edges."], "run_times": {"this_calculation": ["The learned potential PET-OMat, finite-difference Hessian to precondition DFT's relaxation, 4 runs (7 atoms): 9 to 11 s each on 4 vCPUs (AMD EPYC), summing to 38 s."]}}], "notes_on_the_results": {"notes": ["With 2% less and more volume (steps of 0.02 in ln V), and the shape and atoms relaxed, the pressure changes by +1.76 and −1.61 GPa, which is a bulk modulus of 84.3 GPa. Each 1% of volume changes a by 0.18%, b by 0.58% and c by 0.24%.", "The r²SCAN gap changes by −95 meV when squeezed and by +89 meV when stretched, so dE/d ln V is 4.58 eV and dE/dP is −54.4 meV per GPa.", "The least direct gap changes by −36 meV when squeezed and by +33 meV when stretched, so its dE/d ln V is 1.71 eV and its dE/dP is −20.3 meV per GPa.", "Its elastic constants didn't settle whether the structure is mechanically stable, and these results are for it with its symmetry kept."]}, "run_times": {"this_property": ["Our DFT code, r²SCAN relaxation in a fixed cell, 6 runs (7 atoms, 360 k-points): from 10 s (1 step) to 19 s (4 steps) on 4 vCPUs (AMD EPYC), summing to 87 s.", "Our DFT code, r²SCAN single point with band energies, 3 runs (7 atoms, 96 k-points, bands at 56 k-points): 5 to 7 s each on 4 vCPUs (AMD EPYC), summing to 19 s.", "Together these used 7.1 vCPU-minutes."]}}